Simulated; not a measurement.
{"formula": "BaInSi", "space_group": "Imma", "property": "relaxed structure and formation energy", "method": {"name": "r²SCAN", "program": "dft", "known_error": "On alloys and other crystals with few anions or none in our tests, it missed measured formation enthalpies by 0.05 eV per atom and volumes by 1.5% on average. Its competing phases and elements may have used any of our builds. Put on one zero, their energies agreed within 0.13 meV per atom in nine of ten, but about one magnetic run in fifty ended in another state."}, "notes": ["A learned potential took the relaxation's first steps, and DFT finished it. No distortion of lower symmetry was looked for, except any that an order of spins or orbitals brings, so the crystal may be unstable against one.", "The hull is built from a list of measured and predicted phases of these elements, in the same method. Most of those were relaxed by a learned potential and then loosely by DFT, which in a few left the potential's cell as it was.", "The states at the Fermi level are averaged over about 0.1 eV.", "The formation energy is relative to bcc Ba, tetragonal In and diamond Si."], "structure": {"cell": {"a": 4.092, "b": 5.27, "c": 16.13}, "sites": [["Ba", "4e", 0, 0.25, 0.1413], ["In", "4e", 0, 0.25, 0.5436], ["Si", "4e", 0, 0.25, 0.71]], "relaxed_in": "r²SCAN", "before_relaxation": {"source": "a calculated one from the Alexandria database", "space_group": "Imma", "cell": {"a": 4.113, "b": 5.258, "c": 16.302}, "sites": [["Ba", "4e", 0, 0.25, 0.1421], ["In", "4e", 0, 0.25, 0.5441], ["Si", "4e", 0, 0.25, 0.7102]]}}, "values": {"formation_energy_eV_per_atom": -0.502, "energy_above_hull_meV_per_atom": 53, "cohesive_energy_eV_per_atom": 3.54, "band_gap_eV": 0.0, "states_at_fermi_level_per_eV_per_atom": 0.33, "unenhanced_sommerfeld_coefficient_mJ_per_K2_per_mol_of_atoms": 0.77, "density_g_per_cm3": 5.35, "volume_Å3_per_atom": 28.98, "magnetic_order": "none", "dimensions_of_bonding": 3, "is_polar": false, "nearest_neighbours_Å": {"Si–Si": 2.42, "In–Si": 2.68, "Ba–Si": 3.51}, "neighbours": {"Ba": "6 Si (4 at 3.51 and 2 at 3.56 Å), 6 In (2 at 3.62 and 4 at 3.69 Å) and 4 Ba (2 at 4.06 and 2 at 4.09 Å)", "In": "1 Si at 2.68 Å, 2 In at 2.99 Å and 6 Ba (2 at 3.62 and 4 at 3.69 Å)", "Si": "2 Si at 2.42 Å (116° apart), 1 In at 2.68 Å and 6 Ba (4 at 3.51 and 2 at 3.56 Å)"}, "lowest_mixture_of_other_formulas": [{"formula": "BaIn2", "space_group": "Imma", "share_of_atoms": 0.5, "formation_energy_eV_per_atom": -0.655, "structure_is_from": "the Materials Project"}, {"formula": "BaSi2", "space_group": "Pnma", "share_of_atoms": 0.5, "formation_energy_eV_per_atom": -0.456, "structure_is_from": "the Materials Project"}], "energy_above_that_mixture_meV_per_atom": 53}, "notes_on_the_results": {"notes": ["Another structure of this formula, one built by analogy with a form of BaAlSi, in space group P-6m2, lies 27 meV per atom above the crystal.", "No moments survive from a start with parallel spins."]}, "run_times": {"relaxation_and_ground_state": ["The learned potential PET-MAD, first guess at the structure, which DFT may not use (6 atoms): 17 s on 4 vCPUs (Intel Xeon).", "r²SCAN single point, 4 runs (6 atoms): from 9 s (64 k-points, spin-polarised) to 14 s (480 k-points) on 4 vCPUs (AMD EPYC), summing to 44 s.", "r²SCAN relaxation (6 atoms, 240 k-points, 5 steps): 14 s on 4 vCPUs (AMD EPYC).", "r²SCAN single point with band energies (6 atoms, 288 k-points, bands at 229 k-points): 7 s on 16 vCPUs (AMD EPYC).", "Together these used 6.9 vCPU-minutes."]}}